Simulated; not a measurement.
{"formula": "Ni3Pt3Al2", "space_group": "Pmmm", "property": "magnetocrystalline anisotropy and orbital moments", "method": {"name": "r²SCAN with spin–orbit coupling, in the projected form, by second variation, summed by tetrahedra", "program": "dft", "known_error": "On 20 ferromagnetic metals in our tests, given their measured structures and orders, it had the measured easy direction for 16 and the anisotropy constant within a factor of two for 10, but another order can reverse its sign. r²SCAN has no unique form for spins that can tilt. On 60 random magnets with small cells, in the DFT code but with smearing, older PAW data and coarser k-meshes, the spin–orbit part in its multicollinear form, which we trust less, differed from the projected form's by a median of 21%, and had the other sign for 6. In the projected form, second variation came within 10% of self-consistent runs for 56 of the 58 of those that had both."}, "notes": ["The anisotropy field is 2K/M, the magnetic hardness is √(K/μ₀M²), and the bound on the energy product is for a coercivity as large as that field.", "With so heavy an element, second variation can be a third off a self-consistent result.", "The anisotropy is for 0 K, and includes the dipolar energy. We haven't tested the orbital moments against measurements.", "An element's sites are numbered as they come in the structure.", "The remaining notes are on the crystal's structure and ground state.", "r²SCAN can give a metal moments that are too large, or that the real one lacks, and can choose the wrong order."], "structure": {"cell": {"a": 3.787, "b": 3.839, "c": 7.139}, "sites": [["Ni", "1a", 0, 0, 0], ["Ni", "2s", 0.5, 0, 0.2427], ["Pt", "1c", 0, 0, 0.5], ["Pt", "1f", 0.5, 0.5, 0], ["Pt", "1h", 0.5, 0.5, 0.5], ["Al", "2r", 0, 0.5, 0.2453]], "relaxed_in": "r²SCAN", "starting_structure": "a calculated one from the Alexandria database"}, "values": {"anisotropy_constant_MJ_per_m3": 0.33, "anisotropy_energy_meV_per_magnetic_atom": 0.072, "easy_axis": "b", "hard_axis": "c", "direction_is_clear_of_the_k_point_error": true, "anisotropy_field_T": 4.2, "magnetic_hardness_parameter": 3.23, "bound_on_the_energy_product_kJ_per_m3": 8, "spin_magnetisation_T": 0.2, "orbital_moments_μB": {"spins along b": {"Ni1": 0.021, "Ni2": 0.01, "Pt1": 0.039, "Pt2": 0.029, "Pt3": 0.015}, "spins along a": {"Ni1": 0.024, "Ni2": -0.008, "Pt1": 0.027, "Pt2": 0.046, "Pt3": 0.026}}}, "ground_state": {"method": "r²SCAN", "program": "dft", "energy_above_hull_meV_per_atom": 16, "magnetic_order": "ferromagnetic"}, "notes_on_the_results": {"notes": ["Spin–orbit coupling is added to the collinear state by second variation. In r²SCAN the spin moments within atomic spheres are Ni1 0.54, Ni2 0.60, Pt1 0.12, Pt2 0.13, Pt3 0.10 μB.", "The easiest direction is b. Spins along a cost 0.072 meV per magnetic atom more, and along c, the hardest, 0.636. The barrier between the first two is K = 0.332 MJ/m³, to within about 0.053 from the k-points and how they are summed.", "In meV per magnetic atom, the energy along a less that along b is made of +0.093 from spin–orbit coupling in second variation with smearing, −0.020 from removing the smearing and −0.001 from the dipolar fields between the atoms (without a sample's shape). Half the change in each element's spin–orbit energy is Ni −0.004, Pt +0.143, Al +0.000. That splits what two elements cause together equally between them, and would add up to the first part if second order were exact. Here the shares add up to +0.139, which is far from it, so they are at best a rough guide to which element causes the anisotropy.", "Orbital moments are means over a site's atoms, projected on orthogonalised (Löwdin) atomic orbitals, in second variation, and positive where parallel to the atom's spin.", "The dipolar part is summed over the spin density of the run without spin–orbit coupling. It leaves out each atom's field on itself, taking an atom to be all the points that lie nearest to it.", "In its projected form, r²SCAN sees the spin density only along the direction that is being tested, so a tilt of the spins away from that direction has no exchange field.", "The finest k-mesh has 11,664 points. The directions' energies are summed on it by tetrahedra, which have no smearing but converge more slowly with the k-mesh. The density, the spin and orbital moments and the elements' shares have a Gaussian smearing of 0.1 eV. The PAW data and the cutoff, of 627 eV, are the defaults of the DFT code."]}, "run_times": {"this_property": ["r²SCAN single point (8 atoms, 432 k-points, spin-polarised): 97 s on 4 vCPUs (Intel Xeon).", "NumPy and SciPy, dipolar sum over the spin density: 10 s on 4 vCPUs (Intel Xeon).", "r²SCAN single point with force-theorem magnetic anisotropy, continued from the converged state, 2 runs (8 atoms, 432 k-points, spin-polarised): 16 min (3,456-point k-mesh for the non-self-consistent bands) and 25 min (11,664-point k-mesh for the non-self-consistent bands) on 4 vCPUs (Intel Xeon).", "Together these used 2.9 vCPU-hours."]}}